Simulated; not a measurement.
{"formula": "Ca2BiZnO5", "space_group": "Cmc2_1", "property": "orbital make-up of the electronic states", "method": {"name": "r²SCAN, with Löwdin's projections of the states", "program": "our DFT code", "known_error": "In our tests on 61 crystals, our DFT code and VASP agreed within 0.05 eV on a centre and 1 point on a share nine times in ten, but another choice of orbitals often changes a share by 10 to 60% of itself, and typically moves a centre by 0.1 eV, or by 0.3 for an early metal's d and 0.7 for a metal's p."}, "notes": ["Our DFT code projects the states on free atoms' orbitals, made orthogonal by Löwdin's method, and our own script averages over energy, so counts and shares are approximate.", "A shell's centre is the mean energy of the middle 80% of its filled states, over all its element's atoms, and its marks are the means around their 10% and 90% points. Its count includes its share of the bonds, so a formally empty shell has one too.", "What a shell has below the lowest energy that is counted, as in the 2s bands of N, O and F, is left out, so its count can be short.", "In our tests against measurement (in arXiv:1505.05245 and arXiv:2007.11150), r²SCAN put the d states of Zn and Cd 1.6 to 3.2 eV too high.", "Energies are from the valence-band top, and states are counted down to −12 eV, or −17 for Bi 6s and Zn 3d. A shell may have gaps between its marks, so its centre is a mean and needn't be a level. Weight in a distant band can pull a mark far out, and the centre too.", "The shares of the highest filled and the lowest empty state are means over any states that are degenerate with them. Those within 0.3 eV can differ, since a flatter band nearby can outweigh that state.", "The rest of the states lies in shells that aren't named, such as most elements' outer s, or in no orbital, as between the atoms. Most metals' empty p shells aren't projected on, so their neighbours' counts and shares take in part of that weight.", "The empty d shell of Ca is projected on for the shares, and not for the counts.", "The d shell of Ca is wide enough to take in part of the neighbours' states, so its weight in the filled states can be too high.", "These states are calculated without spin–orbit coupling, which would split Bi 6p.", "The remaining notes are on the crystal's structure and ground state.", "The gap of an oxide of Zn, Cd, In or tetravalent Sn in r²SCAN is often half the real one.", "r²SCAN can choose the wrong magnetic order, or give one to a crystal that really has none."], "caution": "The crystal's structure or ground state is in some doubt; see the notes after the results.", "values": {"filled_shells": {"Bi 6s": {"electrons_per_atom": 1.5, "centre_eV": -9.11, "lower_mark_eV": -10.4, "upper_mark_eV": -0.8}, "Bi 6p": {"electrons_per_atom": 1.3, "centre_eV": -4.68, "lower_mark_eV": -5.9, "upper_mark_eV": -3.1}, "Zn 3d": {"electrons_per_atom": 9.9, "centre_eV": -5.12, "lower_mark_eV": -5.9, "upper_mark_eV": -2.6}, "O 2p": {"electrons_per_atom": 5.2, "centre_eV": -2.86, "lower_mark_eV": -5.4, "upper_mark_eV": -1.4}}, "shares_within_0.3_eV_of_the_valence_band_top_percent": {"O 2p": 69, "Bi 6s": 22, "Ca 3d": 3, "Zn 3d": 1, "Bi 6p": 1, "the rest": 4}, "shares_within_0.3_eV_of_the_conduction_band_bottom_percent": {"O 2p": 69, "Bi 6s": 19, "Ca 3d": 2, "Bi 6p": 2, "Zn 3d": 1, "the rest": 6}, "shares_of_the_highest_filled_state_percent": {"O 2p": 69, "Bi 6s": 25, "Ca 3d": 2, "Zn 3d": 1, "Bi 6p": 1, "the rest": 2}, "shares_of_the_lowest_empty_state_percent": {"O 2p": 68, "Bi 6s": 16, "Ca 3d": 2, "Bi 6p": 2, "Zn 3d": 2, "the rest": 9}}, "structure": {"cell": {"a": 3.333, "b": 13.504, "c": 11.01}, "sites": [["Ca", "4a", 0, 0.1179, 0], ["Ca", "4a", 0, 0.1185, 0.4881], ["Bi", "4a", 0, 0.2397, 0.7281], ["Zn", "4a", 0, 0.4921, 0.2563], ["O", "4a", 0, 0.0771, 0.7059], ["O", "4a", 0, 0.2687, 0.3737], ["O", "4a", 0, 0.2795, 0.0887], ["O", "4a", 0, 0.3896, 0.6536], ["O", "4a", 0, 0.4911, 0.9326]], "relaxed_in": "r²SCAN", "starting_structure": "a calculated one from the Alexandria database"}, "ground_state": {"method": "r²SCAN", "program": "our DFT code", "energy_above_hull_meV_per_atom": 106, "magnetic_order": "antiferromagnetic"}, "notes_on_the_results": {"notes": ["The remaining notes are on the crystal's structure and ground state.", "The ground state's band edges weren't searched for again with spin–orbit coupling, so its gap with that may be too wide.", "By the formula's charges, its Bi has a partly filled s shell, so in the real crystal those ions may split into two valences, and have no moments. In our tests the lowest forms of BaBiO₃, SrBiO₃ and BiO₂ had two Bi sites and no moments."]}, "run_times": {"this_property": ["Our DFT code, r²SCAN single point with density of states, 2 runs (36 atoms, 81 k-points, 340-point k-mesh for the density of states, spin-polarised): 3.2 to 6.6 min each on 16 vCPUs (AMD EPYC).", "Of these, the runs added for the analysis of the shells (methods run: r²SCAN) used 1.8 vCPU-hours.", "Of these, the runs added for the analysis of the band edges (methods run: r²SCAN) used 51 vCPU-minutes.", "A calculation may also rest on runs that weren't added for it."]}}